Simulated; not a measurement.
{"material": "amorphous SiO₂/largely crystalline HfO₂ with an oxide layer of 50% Mg and 50% W", "family": "dipole layers between amorphous silica and largely crystalline hafnia", "design": {"dopant": "Mg", "codopant": "W", "share": 50}, "added_cations_1e14_per_cm2": {"Mg": 3.63, "W": 3.63}, "method": "Learned potentials made this structure. NEP89 quenched the two films, and PET-MAD relaxed them, and then, with every mass set to 25 u, melted the middle of the stack at 5000 K, held it at 3200 K for 4.5 ps, cooled it to 1400 K in 9 ps and then to 100 K, and relaxed it. r²SCAN at 500 eV (PAW, Γ point, dipole correction) then relaxed it for up to 12 steps, towards 0.12 eV/Å. Atoms tagged 0 stayed where the potentials put them, and those tagged 2 moved as one body. The undoped stacks' and crystalline oxides' values were calculated beforehand in the DFT code, with the same PAW files. A threshold shift is the vacuum step of a blank, which is the same stack with a layer of HfO₂, less this stack's.", "check_against_measurements": "This method missed its check: for six elements, differences between mean shifts were 0.32 V off, where 0.25 was allowed and predicting no change gives 0.44. That supports a large change's direction, and not its size. The other quantities are unchecked. No measured shift was compared for W.", "limits": "There is no silicon channel, gate metal or fixed charge, and the layer was put at the interface by hand. The potentials have no explicit long-range electrostatics. PET-MAD's energies favour large dipoles more than r²SCAN's do, so it probably exaggerates differences between layers. The slab's free faces can set its gap. The melt's height is fixed by an assumed volume for each oxide, which the added thickness mostly repeats.", "note": "This is one small glass. Its step scatters from glass to glass by 0.6 to 1.2 V, depending on the layer, so only the mean of many is a prediction. A state's shares are as the DFT code divides it among the atoms, and another division would give other shares.", "zero_of_the_shifts": "The blank only adds HfO₂ to HfO₂, which should shift nothing, yet its vacuum step lies 0.26 ± 0.05 V from that of the stack with no layer, for an unknown cause. So the zero of these shifts is unsure by about that much, and those from the blank were mostly more negative than the measured ones. This layer's mean shift is negative from the blank and positive from the stack with no layer, so the calculation doesn't show which way it moves a threshold.", "threshold_shift_of_all_cells_V": {"mean": -0.218, "standard_error": 0.084, "cells": 128, "mean_from_the_stack_with_no_layer": 0.047}, "r2SCAN": {"vacuum_step_hafnia_less_silica_eV": -1.418, "slab_gap_eV": 2.713, "highest_filled_state_shares": {"O": 0.94, "Si": 0.04, "Hf": 0.0, "Mg": 0.02, "W": 0.0}, "lowest_empty_state_shares": {"O": 0.39, "Si": 0.0, "Hf": 0.05, "Mg": 0.0, "W": 0.55}, "threshold_shift_V": 0.452, "largest_force_left_eV_per_angstrom": 0.111, "dopants": {"Mg": {"effective_coordination_number": 3.74, "oxygen_bond_angstrom": 1.975, "share_of_its_oxygens_on_Si": 0.38, "share_of_its_oxygens_on_Hf": 0.62}, "W": {"effective_coordination_number": 4.36, "oxygen_bond_angstrom": 1.821, "share_of_its_oxygens_on_Si": 0.11, "share_of_its_oxygens_on_Hf": 0.61}}, "Si_O_Si_bridges": 41, "oxygens_on_one_Si": 14, "O_O_bonds": 0}, "HSE06_on_that_structure": {"vacuum_step_hafnia_less_silica_eV": -1.564, "slab_gap_eV": 3.796}, "structure_from_the_learned_potentials": {"cell_angstrom": [10.5, 10.5, 30.0], "elements": "O Si Si Si O O O Si O O O O O O O Si O O Si Si O O Si O O Si O O Si O Si O Si O Si O O O Si O O O O O Si Si O O O Si O O O O Si O O Si O O O O O Si O Si O Si Si Si O O O O Hf O O O Hf Hf O Hf O Hf Hf O O Hf O O O O Hf O O O O Hf Hf O O O Hf O O Hf O O O O Hf O Hf Hf O O Hf Hf Hf O O O O O O O O O Hf O O Hf Hf Hf Hf O O O O Hf O O O O O Mg O O O O O W O W O O W Mg O O O O O W O Mg Mg O", "tags": "000101011001010100111011011100010111100000010000100101010111101011000101121212111112222212121112122222221121222112121211212212111121221211222111111111111111111111111111", "positions_angstrom": [[7.743, 0.365, 5.831], [9.655, 6.299, 8.45], [7.18, 1.645, 6.706], [7.963, 8.156, 10.559], [1.966, 5.513, 6.033], [2.993, 3.956, 10.024], [10.245, 7.582, 7.665], [2.68, 9.464, 10.544], [2.307, 0.485, 10.989], [6.762, 8.245, 5.637], [7.498, 1.3, 8.284], [10.266, 0.757, 11.372], [8.402, 5.485, 7.8], [5.847, 9.914, 16.502], [0.429, 5.288, 8.372], [9.898, 1.254, 12.914], [3.124, 0.401, 7.058], [3.268, 7.054, 7.796], [2.318, 6.966, 12.238], [1.999, 4.092, 11.272], [6.478, 7.557, 10.96], [9.973, 4.476, 6.08], [8.435, 6.731, 12.772], [7.04, 6.948, 13.642], [5.882, 6.712, 7.624], [2.88, 4.926, 17.616], [8.752, 8.105, 11.971], [7.538, 9.723, 10.223], [1.796, 0.036, 7.928], [5.55, 1.588, 6.507], [4.544, 6.226, 8.382], [1.92, 8.318, 11.427], [3.195, 3.532, 8.474], [8.854, 7.132, 9.642], [1.532, 3.233, 14.047], [9.45, 6.64, 14.104], [8.717, 5.307, 19.574], [1.057, 1.199, 8.822], [6.973, 10.341, 8.833], [4.412, 6.795, 5.498], [4.245, 4.676, 8.0], [9.366, 8.758, 5.646], [4.045, 2.17, 8.583], [8.548, 5.334, 12.076], [7.913, 9.271, 6.226], [8.308, 4.665, 6.402], [7.144, 5.593, 5.599], [2.264, 9.379, 8.973], [2.459, 3.699, 12.774], [2.872, 6.86, 6.218], [5.365, 10.351, 8.475], [4.492, 6.439, 9.942], [7.734, 9.245, 7.875], [4.265, 9.062, 10.704], [6.051, 6.814, 6.012], [0.891, 2.961, 10.851], [7.751, 3.126, 6.376], [8.447, 10.253, 14.989], [8.756, 2.325, 13.029], [4.039, 6.992, 12.296], [1.902, 6.976, 13.785], [1.903, 3.441, 7.462], [1.99, 5.627, 16.499], [0.908, 4.65, 6.939], [1.695, 5.702, 11.419], [4.881, 7.591, 10.978], [0.64, 10.018, 6.957], [0.274, 8.526, 6.465], [4.538, 0.976, 7.625], [0.99, 1.362, 10.484], [1.712, 7.989, 5.828], [9.506, 10.413, 13.792], [8.835, 0.086, 20.362], [2.206, 5.786, 22.681], [1.954, 2.504, 19.901], [10.179, 2.291, 22.475], [5.304, 9.091, 19.072], [2.207, 9.286, 22.684], [5.107, 2.125, 20.247], [7.903, 6.647, 15.494], [6.085, 0.336, 20.802], [9.395, 1.945, 20.508], [0.836, 0.789, 20.844], [3.672, 9.285, 24.082], [6.337, 0.542, 22.98], [7.452, 2.293, 22.682], [4.924, 5.791, 22.497], [6.337, 7.54, 22.98], [6.631, 7.672, 20.952], [4.967, 0.539, 24.454], [0.828, 3.925, 20.824], [7.783, 4.042, 24.498], [3.987, 9.393, 20.579], [3.578, 3.648, 20.439], [2.314, 9.242, 19.37], [7.449, 9.292, 22.685], [0.765, 1.851, 13.647], [3.672, 2.285, 24.082], [8.929, 2.29, 24.062], [10.221, 7.541, 24.429], [7.781, 0.543, 24.497], [10.178, 5.79, 22.474], [3.671, 5.785, 24.079], [4.924, 9.291, 22.498], [9.496, 6.631, 16.721], [9.426, 8.642, 17.327], [2.524, 7.535, 24.498], [9.244, 8.258, 19.41], [2.524, 4.035, 24.497], [4.968, 7.537, 24.455], [1.092, 0.536, 22.962], [6.978, 4.251, 17.437], [0.705, 6.42, 15.268], [1.092, 4.035, 22.96], [10.45, 2.316, 18.93], [2.524, 0.535, 24.502], [4.327, 5.659, 20.423], [8.929, 5.789, 24.062], [2.141, 9.485, 17.39], [7.673, 2.742, 19.661], [10.223, 4.037, 24.43], [6.042, 4.1, 20.792], [10.22, 0.54, 24.43], [4.968, 4.039, 24.456], [3.77, 7.495, 20.88], [4.925, 2.292, 22.499], [7.378, 8.396, 17.985], [3.045, 5.857, 18.884], [3.521, 2.131, 16.766], [3.431, 0.991, 20.421], [2.207, 2.284, 22.684], [7.34, 9.123, 19.982], [1.092, 7.536, 22.96], [8.928, 9.29, 24.062], [0.27, 9.302, 20.257], [7.451, 5.791, 22.683], [4.352, 4.418, 16.965], [9.091, 0.247, 16.424], [7.782, 7.54, 24.496], [6.337, 4.041, 22.98], [10.177, 9.29, 22.475], [0.218, 9.902, 18.238], [0.837, 7.507, 20.892], [2.321, 3.438, 18.048], [7.51, 4.615, 15.06], [9.007, 4.107, 13.478], [5.446, 2.46, 15.488], [2.001, 0.988, 17.468], [4.864, 2.05, 18.314], [7.006, 0.33, 14.495], [5.963, 6.968, 16.167], [5.805, 4.168, 15.73], [0.836, 8.358, 16.309], [5.118, 0.122, 14.488], [3.757, 8.256, 17.108], [8.288, 8.68, 15.482], [7.188, 4.532, 19.214], [5.104, 6.974, 14.006], [2.503, 2.976, 15.292], [3.696, 0.339, 15.723], [4.951, 5.04, 14.477], [5.886, 5.867, 19.116], [0.406, 4.408, 14.399], [5.556, 8.433, 17.303], [4.608, 1.001, 13.128], [10.439, 5.794, 20.514], [0.007, 1.214, 17.378], [4.89, 8.925, 14.085]]}, "structure_after_r2SCAN": {"cell_angstrom": [10.5, 10.5, 30.0], "elements": "O Si Si Si O O O Si O O O O O O O Si O O Si Si O O Si O O Si O O Si O Si O Si O Si O O O Si O O O O O Si Si O O O Si O O O O Si O O Si O O O O O Si O Si O Si Si Si O O O O Hf O O O Hf Hf O Hf O Hf Hf O O Hf O O O O Hf O O O O Hf Hf O O O Hf O O Hf O O O O Hf O Hf Hf O O Hf Hf Hf O O O O O O O O O Hf O O Hf Hf Hf Hf O O O O Hf O O O O O Mg O O O O O W O W O O W Mg O O O O O W O Mg Mg O", "tags": "000101011001010100111011011100010111100000010000100101010111101011000101121212111112222212121112122222221121222112121211212212111121221211222111111111111111111111111111", "positions_angstrom": [[7.743, 0.365, 5.831], [9.655, 6.299, 8.45], [7.18, 1.645, 6.706], [7.99, 8.138, 10.596], [1.966, 5.513, 6.033], [3.004, 3.955, 10.022], [10.245, 7.582, 7.665], [2.711, 9.431, 10.539], [2.385, 0.466, 10.971], [6.762, 8.245, 5.637], [7.498, 1.3, 8.284], [10.37, 0.678, 11.404], [8.402, 5.485, 7.8], [5.998, 9.662, 16.462], [0.429, 5.288, 8.372], [10.11, 1.119, 12.982], [3.124, 0.401, 7.058], [3.268, 7.054, 7.796], [2.394, 6.932, 12.291], [2.074, 4.045, 11.32], [6.515, 7.544, 11.048], [9.973, 4.476, 6.08], [8.695, 6.631, 12.765], [7.284, 6.753, 13.636], [5.882, 6.712, 7.624], [3.052, 4.648, 17.706], [8.848, 8.044, 11.973], [7.547, 9.697, 10.223], [1.796, 0.036, 7.928], [5.55, 1.588, 6.507], [4.544, 6.226, 8.382], [1.985, 8.279, 11.461], [3.195, 3.532, 8.474], [8.852, 7.119, 9.647], [1.747, 3.098, 14.083], [9.698, 6.566, 14.114], [8.934, 5.08, 19.685], [1.057, 1.199, 8.822], [6.973, 10.341, 8.833], [4.412, 6.795, 5.498], [4.245, 4.676, 8.0], [9.366, 8.758, 5.646], [4.045, 2.17, 8.583], [8.864, 5.241, 12.069], [7.913, 9.271, 6.226], [8.308, 4.665, 6.402], [7.144, 5.593, 5.599], [2.264, 9.379, 8.973], [2.624, 3.604, 12.783], [2.872, 6.86, 6.218], [5.365, 10.351, 8.475], [4.545, 6.431, 9.939], [7.734, 9.245, 7.875], [4.294, 9.031, 10.674], [6.051, 6.814, 6.012], [0.955, 2.916, 10.914], [7.751, 3.126, 6.376], [8.767, 10.103, 15.073], [8.968, 2.178, 13.176], [4.104, 6.95, 12.292], [2.043, 6.911, 13.858], [1.903, 3.441, 7.462], [2.136, 5.389, 16.623], [0.908, 4.65, 6.939], [1.764, 5.649, 11.51], [4.922, 7.579, 10.976], [0.64, 10.018, 6.957], [0.274, 8.526, 6.465], [4.538, 0.976, 7.625], [1.05, 1.331, 10.494], [1.712, 7.989, 5.828], [9.8, 10.248, 13.849], [9.045, -0.144, 20.513], [2.399, 5.526, 22.809], [2.191, 2.25, 20.032], [10.372, 2.03, 22.603], [5.478, 8.898, 19.159], [2.4, 9.026, 22.812], [5.318, 1.859, 20.332], [8.126, 6.52, 15.488], [6.302, 0.098, 20.93], [9.66, 1.701, 20.612], [1.046, 0.533, 20.984], [3.865, 9.025, 24.21], [6.53, 0.282, 23.108], [7.645, 2.033, 22.81], [5.117, 5.531, 22.625], [6.53, 7.28, 23.108], [6.797, 7.46, 21.064], [5.16, 0.279, 24.582], [1.008, 3.64, 20.95], [7.976, 3.782, 24.626], [4.197, 9.104, 20.707], [3.794, 3.39, 20.561], [2.481, 8.973, 19.579], [7.642, 9.032, 22.813], [1.002, 1.714, 13.654], [3.865, 2.025, 24.21], [9.122, 2.03, 24.19], [10.414, 7.28, 24.557], [7.974, 0.283, 24.625], [10.371, 5.529, 22.602], [3.864, 5.525, 24.207], [5.117, 9.03, 22.626], [9.666, 6.441, 16.755], [9.619, 8.454, 17.433], [2.717, 7.274, 24.626], [9.43, 8.018, 19.515], [2.717, 3.775, 24.625], [5.161, 7.276, 24.583], [1.285, 0.275, 23.09], [7.202, 4.021, 17.534], [0.903, 6.229, 15.345], [1.285, 3.775, 23.088], [10.748, 2.008, 19.031], [2.717, 0.275, 24.63], [4.542, 5.392, 20.53], [9.122, 5.529, 24.19], [2.306, 9.146, 17.603], [7.94, 2.505, 19.756], [10.416, 3.777, 24.558], [6.262, 3.822, 20.89], [10.413, 0.28, 24.558], [5.161, 3.779, 24.584], [3.97, 7.216, 20.992], [5.118, 2.032, 22.627], [7.58, 8.37, 18.083], [3.243, 5.549, 19.001], [3.811, 1.924, 16.735], [3.646, 0.731, 20.51], [2.4, 2.024, 22.812], [7.532, 8.917, 20.112], [1.285, 7.276, 23.088], [9.121, 9.03, 24.19], [0.44, 9.044, 20.404], [7.644, 5.53, 22.811], [4.528, 4.203, 17.035], [9.428, 0.054, 16.501], [7.975, 7.28, 24.624], [6.53, 3.781, 23.108], [10.37, 9.03, 22.603], [0.424, 9.685, 18.386], [1.009, 7.243, 21.024], [2.539, 3.132, 18.122], [7.74, 4.49, 15.134], [9.221, 3.986, 13.492], [5.73, 2.406, 15.487], [2.349, 0.607, 17.344], [5.06, 1.806, 18.394], [7.357, 0.264, 14.63], [6.256, 6.749, 16.349], [6.032, 4.097, 15.818], [1.029, 8.114, 16.448], [5.515, -0.01, 14.331], [3.964, 8.044, 17.197], [8.518, 8.542, 15.551], [7.419, 4.277, 19.315], [5.345, 6.829, 13.857], [2.705, 2.837, 15.34], [4.1, 0.381, 15.427], [5.171, 4.993, 14.575], [6.114, 5.607, 19.252], [0.612, 4.267, 14.438], [5.769, 8.247, 17.377], [5.19, 0.797, 12.869], [10.652, 5.52, 20.643], [0.36, 0.985, 17.432], [5.295, 8.775, 13.958]]}, "run_times": ["melt and quench of 2 cells with the learned potential PET-MAD, 64 runs (168 atoms): 2,163 to 6,279 s each on 4 vCPUs (AMD EPYC, Intel Xeon).", "r²SCAN relaxation, 128 runs (168 atoms): 108 to 1,215 s each on 16 vCPUs (AMD EPYC, Intel Xeon).", "HSE06 single point, 4 runs (168 atoms): 489 to 774 s each on 16 vCPUs (AMD EPYC)."]}